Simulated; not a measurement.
{"formula": "Cd2TeSe", "space_group": "I-42d", "property": "Raman spectrum", "method": {"name": "harmonic modes at Γ, from force constants by displacements in r²SCAN+rVV10, and Born charges and Raman tensors by perturbation theory in r²SCAN, with Placzek's formula for a powder's areas at 532 nm and 300 K, off resonance", "program": "The DFT code, with our own scripts for the modes, their symmetries and their areas", "known_error": "In our tests on 40 insulators, half of 110 measured Raman lines were met within 1.4%, and nine in ten within 7%; the line of largest area was the one that is measured strongest in 8 of 10 crystals (whose spectra we took from memory), and no efficiency was set against a measured one."}, "notes": ["Strongest means of largest area. Widths aren't calculated, and a narrow line may stand taller.", "Only a few kinds of bond are examined in naming a mode's motion, so it may also stretch others.", "The values leave out spin–orbit coupling.", "The remaining notes are on the crystal's structure and ground state.", "Without spin–orbit coupling, a narrow gap in r²SCAN+rVV10 of a compound of Sb, Te, Hg or Tl can be too wide as well as too narrow.", "With spin–orbit coupling a gap in r²SCAN+rVV10 is usually too narrow, so it needn't be nearer the real one than the gap without."], "caution": "Some of these results are doubtful; see the notes after them.", "structure": {"cell": {"a": 6.308, "c": 12.609}, "sites": [["Cd", "8d", 0.2721, 0.25, 0.125], ["Te", "4a", 0, 0, 0], ["Se", "4b", 0, 0, 0.5]], "relaxed_in": "r²SCAN+rVV10", "starting_structure": "a calculated one from the Alexandria database"}, "values": {"lines_allowed_by_symmetry": 13, "strongest_line_cm-1": 124, "strongest_line_percent_of_area": 49, "strongest_line_efficiency_1e-9_per_cm_per_sr": 280, "total_efficiency_1e-9_per_cm_per_sr": 590, "lines": [{"frequency_cm-1": 36, "symmetry": "E", "area_percent_of_strongest": null, "kinetic_energy_and_motion": "Cd 65%, Te 26%"}, {"frequency_cm-1": 46, "symmetry": "E", "area_percent_of_strongest": null, "kinetic_energy_and_motion": "Cd 73%, Se 17%"}, {"frequency_cm-1": 54, "symmetry": "B1", "area_percent_of_strongest": 9, "kinetic_energy_and_motion": "Cd 65%, Te 25%"}, {"frequency_cm-1": 54, "symmetry": "B2", "area_percent_of_strongest": 3, "kinetic_energy_and_motion": "Cd 67%, Te 17%, Se 15%"}, {"frequency_cm-1": 124, "symmetry": "A1", "area_percent_of_strongest": 100, "kinetic_energy_and_motion": "Cd 100%"}, {"frequency_cm-1": 137, "symmetry": "E", "area_percent_of_strongest": 20, "kinetic_energy_and_motion": "Te 69%, Cd 20%; stretches Cd–Te"}, {"frequency_cm-1": 143, "symmetry": "B2", "area_percent_of_strongest": 4, "kinetic_energy_and_motion": "Te 50%, Cd 49%; stretches Cd–Te"}, {"frequency_cm-1": 143, "symmetry": "B1", "area_percent_of_strongest": 5, "kinetic_energy_and_motion": "Te 73%, Cd 18%; stretches Cd–Te"}, {"frequency_cm-1": 149, "symmetry": "E", "area_percent_of_strongest": 3, "kinetic_energy_and_motion": "Te 55%, Cd 38%; stretches Cd–Te"}, {"frequency_cm-1": 167, "symmetry": "E", "area_percent_of_strongest": 14, "kinetic_energy_and_motion": "Se 68%, Cd 25%; stretches Cd–Se"}, {"frequency_cm-1": 177, "symmetry": "B1", "area_percent_of_strongest": 9, "kinetic_energy_and_motion": "Se 82%, Cd 17%; stretches Cd–Se"}, {"frequency_cm-1": 178, "symmetry": "B2", "area_percent_of_strongest": 8, "kinetic_energy_and_motion": "Se 65%, Cd 32%; stretches Cd–Se"}, {"frequency_cm-1": 184, "symmetry": "E", "area_percent_of_strongest": 32, "kinetic_energy_and_motion": "Se 70%, Cd 27%; stretches Cd–Se"}], "optical_modes_by_where_symmetry_allows_them": {"Raman": "A1 + 3B1", "Raman and infrared": "3B2 + 6E", "neither Raman nor infrared": "2A2"}, "mean_electronic_permittivity": 7.08}, "ground_state": {"method": "r²SCAN+rVV10", "program": "dft", "energy_above_hull_meV_per_atom": 7, "magnetic_order": "none"}, "notes_on_the_results": {"notes": ["Its lines under 50 cm⁻¹ aren't counted among the strongest, in the shares or in the efficiencies. They lie close to the laser's own line, and their areas go nearly as the inverse square of an unsure frequency. As calculated, and in percent of the strongest line above 50 cm⁻¹, those areas are 7 at 36 and 58 at 46 cm⁻¹.", "In the vibration at 124 cm⁻¹, with the largest move of an atom taken as 0.1 Å, the first-order changes of length include +0.05 Å for Cd–Se (2.65 Å long) and −0.06 Å for Cd–Te (2.81 Å long).", "With a least direct gap of only 1.04 eV in r²SCAN+rVV10, the Raman strengths are rough, and in our test a gap of 1.2 eV gave ZnO the wrong strongest line. They grow fast as a gap narrows, so any error in the gap shows in them, and a laser of 2.33 eV that is near the real gap, or above it, gives other strengths, by resonance.", "Polar modes are given at their transverse frequencies, with only the Raman area that is scattered within about 15 cm⁻¹ of those. Their longitudinal and oblique waves scatter at other frequencies, up to 197 cm⁻¹, and are left out of the lines, the total and the shares.", "A separate calculation of its harmonic spectrum, by frozen waves, found no imaginary mode at its own wavevectors."]}, "run_times": {"this_property": ["r²SCAN+rVV10 finite-difference Γ-point phonons with their ground state (8 atoms, 5×5×5 k-mesh): 56 s on 16 vCPUs (AMD EPYC).", "r²SCAN DFPT permittivity and Born charges with their ground state (8 atoms, 5×5×5 k-mesh, 7×7×7 k-mesh for the density and further k-points of its own for the field's response): 1.8 min on 16 vCPUs (AMD EPYC).", "r²SCAN DFPT Raman tensors and χ⁽²⁾ with their ground state (8 atoms, 4×4×4 k-mesh, 9×9×9 k-mesh for the density and further k-points of its own for the field's response): 14 min on 16 vCPUs (Intel Xeon).", "Together these used 4.4 vCPU-hours."]}}